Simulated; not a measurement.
{"title": "Diffusion of Ni through WC, by W vacancies", "series": ["Guests in WC, on the W site", "Ni in conducting carbides, on a metal's site"], "method": "Plane-wave PAW DFT in our DFT code, in a neutral periodic cell of the ideal crystal, of fixed size, at 0 K, with no zero-point energy or spin–orbit coupling. The learned potential PET-OMat-S 1.0 proposed starting structures, and gives none of the values. r²SCAN relaxed them with quicker settings: a 2×2×2 k-mesh, a smearing of 0.2 eV, coarser grids, larger cores for a host's late metals, and plane waves that fade out around 390 eV. r²SCAN's energies are single points at those structures, on a 6×6×6 mesh (interpolated from a coarser one) with that cutoff at 510 eV and a search for lower electronic and magnetic states, and are extrapolated from a smearing of 0.1 eV to none. PBEsol, RPBE and optB86b-vdW gave single points on the coarse mesh, with spin only where r²SCAN has moments and with those structures stretched to each one's own lattice, and take r²SCAN's correction for the mesh. HSE06 did likewise at r²SCAN's lattice, for r²SCAN's lowest form and highest saddle alone, though a hybrid on so coarse a mesh is unreliable in a conductor.", "search": "The potential found 30 forms and tried 159 paths between them. r²SCAN then made 15 relaxations, screened the saddles that could matter by single points, and made 6 climbing-image elastic bands, from bent starts. No saddle's vibrations were calculated. The search allows one vacancy, within 5.2 Å of the guest, and at most one host atom on a wrong site, so it leaves out clusters of vacancies. This is diffusion through the perfect lattice, while in a real film grain boundaries are often much faster.", "definitions": "The migration barrier is the highest saddle of the lowest path found on which the guest can travel without end, over the defect's lowest form. The pair has to travel as a whole, so the vacancy must also get round the guest, or leave it and come back. A binding energy is positive where the two attract. The activation energies are the highest saddle over the lone guest on its site, with and without the cost of making the vacancy, and hold at low temperature while few guests are paired. But where a vacancy costs less than the binding energy, most guests on these sites are paired in equilibrium, so the one with equilibrium vacancies counts from the pair, and equals the migration barrier. Clusters aren't allowed for. A guest that prefers another sort of site has to pay that difference too. A removed host atom goes to a reservoir at either of two limits. Each is where the host meets that pure element (body-centred cubic W; diamond) or, if that comes first, where the other element's vacancies cost nothing. Each method has its own limits, which are named as in r²SCAN. These are outer bounds, which ignore antisites, the host's other compounds and any that the guest would form. A relaxation volume is by how much the defect would swell the crystal at a fixed shape (which the bulk modulus also assumes), and directions are on the conventional cell's three axes.", "known_errors": "Against measurements, the main method's activation energies with equilibrium vacancies, taken at a pure element's chemical potential or midway between the two and not at these records' narrower limits, were 51% off on average (2.25 eV, and at worst 101% too high, for Mo in MoSi₂) for 10 cases in TiC, ZrC, NbC, NiAl, MoSi₂, TiSi₂, CoSi₂ and TiN, and 9 were too high. That misses our mark for the values. The other functionals erred alike. The cell's size and the search's limits explain a part. The rest, which wasn't tested, is probably that real samples are off stoichiometry, and diffuse by clusters of defects or along boundaries. So diffusion in a real film may be many decades faster. The barrier wasn't checked apart from the other terms. In tests, a final mesh 1.6 times as dense moved 9 barriers by 0.01 eV on average (0.4% of their size, and 0.03 eV at most), and 21 vacancies' formation energies by 0.03 eV on average (1.4% of their size, and 0.13 eV at most). Cells of twice the size moved 14 barriers by 0.09 eV on average (3.0% of their size, and 0.39 eV at most), and 12 vacancies' formation energies by 0.07 eV on average (2.3% of their size, and 0.29 eV at most). VASP in our DFT code's place moved 7 barriers by 0.01 eV on average (0.3% of their size, and 0.02 eV at most), and 4 vacancies' formation energies by 0.01 eV on average (0.3% of their size, and 0.02 eV at most). The search can miss a lower path or form. Of 53 routes that a test searched again, twice as hard and with other potentials, 4 ended with a saddle or a resting form over 0.1 eV lower, and 2 with one that much higher, by up to 23% of the barrier. Binding energies are less sure in proportion. The denser mesh moved 7 of them by 0.03 eV on average (9% of their size, and 0.06 eV at most), and the larger cells moved 10 by 0.04 eV (10%, and 0.14 eV at most).", "host": {"name": "WC", "structure": "WC type", "space_group": "P-6m2 (187)", "r²SCAN lattice constants, Å": [2.913, 2.913, 2.836], "r²SCAN bulk modulus, GPa": 404, "supercell": "128 sites, at least 11.34 Å from their images", "formation energy, eV per atom": {"r²SCAN": -0.23, "PBEsol": -0.25, "RPBE": -0.2, "optB86b-vdW": -0.25}, "r²SCAN mean Bader charges, e": {"W": 1.49, "C": -1.49}, "r²SCAN chemical potentials, in eV from the pure elements'": {"W-rich": {"W": 0.0, "C": -0.46}, "C-rich": {"W": -0.46, "C": 0.0}}}, "values": {"migration barrier, eV": {"r²SCAN": 3.38, "PBEsol": 3.51, "RPBE": 3.32, "optB86b-vdW": 3.43, "HSE06": 3.63}, "vacancy's formation energy, eV": {"against pure W": {"r²SCAN": 6.5, "PBEsol": 6.75, "RPBE": 6.07, "optB86b-vdW": 6.54}, "W-rich": {"r²SCAN": 6.5, "PBEsol": 6.75, "RPBE": 6.07, "optB86b-vdW": 6.54}, "C-rich": {"r²SCAN": 6.04, "PBEsol": 6.26, "RPBE": 5.66, "optB86b-vdW": 6.05}}, "activation energy with equilibrium vacancies, eV": {"W-rich": {"r²SCAN": 9.33, "PBEsol": 9.77, "RPBE": 8.87, "optB86b-vdW": 9.45}, "C-rich": {"r²SCAN": 8.87, "PBEsol": 9.28, "RPBE": 8.46, "optB86b-vdW": 8.96}}, "binding energy of the lowest pair, eV": {"r²SCAN": 0.55, "PBEsol": 0.49, "RPBE": 0.51, "optB86b-vdW": 0.52}, "activation energy at a fixed concentration of vacancies, eV": {"r²SCAN": 2.83, "PBEsol": 3.02, "RPBE": 2.8, "optB86b-vdW": 2.91}, "r²SCAN binding energy of a pair 5.05 Å apart, partly with the quicker settings, eV": 0.11, "the path's highest hop that moves the guest": {"in which": "the guest moves 2.97 Å", "its top over the lowest pair, eV": {"r²SCAN": 2.09, "PBEsol": 2.19, "RPBE": 2.06, "optB86b-vdW": 2.13}}, "directions": "That barrier is for travel within the (0 0 1) plane or any equivalent. A vacancy that goes further than 5.2 Å from the guest wasn't tried, and might open more directions at that barrier.", "migration barrier in all three dimensions (an upper bound), eV": {"r²SCAN": 4.24, "PBEsol": 4.25, "RPBE": 4.05, "optB86b-vdW": 4.15}, "agreement": "r²SCAN, PBEsol, RPBE and optB86b-vdW put the migration barrier from 3.32 to 3.51 eV, a spread of 6% of r²SCAN's value."}, "rates": {"about": "Each is log₁₀ of a rate in s⁻¹, as ν exp(−E/kT) with that functional's energy. ν is 3.3 THz, the frequency in a sine-shaped well of the limiting hop's r²SCAN height, length and mass. That leaves out the entropy and the number of equivalent hops, which can add two or more decades, and an error of 0.1 eV is 0.75 decades at 400 °C.", "one pair's passages over the highest saddle": {"100 °C": {"r²SCAN": -33.1, "PBEsol": -34.9, "RPBE": -32.2, "optB86b-vdW": -33.9}, "400 °C": {"r²SCAN": -12.8, "PBEsol": -13.8, "RPBE": -12.3, "optB86b-vdW": -13.2}, "800 °C": {"r²SCAN": -3.3, "PBEsol": -4.0, "RPBE": -3.0, "optB86b-vdW": -3.6}}}, "the lowest form, in r²SCAN": {"form": "The guest is on a site of W, 0.35 Å from its centre. Empty site: W (2.5 Å from the guest).", "guest's nearest atoms' distances, Å": {"C": [2.05, 2.06, 2.06, 2.53, 2.54, 2.54]}, "guest's Bader charge, e": 0.5, "guest's Bader volume, Å³": 10.5, "guest's moment, μB": 0.0, "relaxation volume, Å³": -3.9, "atoms around the guest (x y z from it, Å)": "C 1.54 -0.89 1.03; C -1.55 -0.89 1.02; C -0.01 1.79 1.02; C 1.52 -0.88 -1.82; C -1.54 -0.88 -1.83; C -0.01 1.77 -1.83; W 1.45 -2.49 -0.35; W 2.88 -0.01 -0.35; W -1.46 -2.49 -0.35; W 1.42 2.51 -0.35; W -2.89 -0.01 -0.35; W -1.44 2.51 -0.35; W -0.01 0.01 -3.13"}, "the highest saddle, in r²SCAN": {"on a hop in which": "an atom of W moves 2.78 Å", "that atom's nearest atoms' distances, Å": {"C": [1.92, 1.92, 2.49, 2.49, 2.49, 2.49]}, "guest's nearest atoms' distances, Å": {"C": [2.16, 2.16, 2.17, 2.17, 2.37, 2.37], "W": [2.73, 2.73]}, "guest's Bader charge, e": 0.49, "guest's Bader volume, Å³": 10.0, "guest's moment, μB": 0.0, "relaxation volume, Å³": -1.8, "atoms around the guest (x y z from it, Å)": "C 0.18 1.63 -1.41; C -1.32 -0.97 -1.41; C 0.18 1.63 1.42; C -1.32 -0.97 1.42; C 1.56 -0.90 -1.53; C 1.56 -0.90 1.53; W -1.25 2.42 0.00; W -2.72 -0.13 0.00; W 0.17 -0.10 -2.81; W 0.17 -0.10 2.82; W 1.67 2.38 0.00; W -1.23 -2.63 0.00; W 2.57 -1.48 0.00; C -2.73 1.57 -1.41; C -2.73 1.57 1.41"}, "path": {"about": "Energies here are r²SCAN's with the quicker settings, over form A, which is the lowest with the final ones. These hops can be repeated without end, and each round advances the guest by 2.52 Å along [1 -1 0] on average.", "forms": {"A": {"energy, eV": 0.0, "form": "The guest is on a site of W, 0.35 Å from its centre. Empty site: W (2.5 Å from the guest)."}, "B": {"energy, eV": 0.04, "form": "The guest is on a site of W, 0.15 Å from its centre. Empty site: W (2.9 Å from the guest)."}, "C": {"energy, eV": 2.33, "form": "The guest is on a site of W, 0.44 Å from its centre. Empty or shared sites: W (3.3 Å from the guest), W (3.3 Å from the guest). An atom of W (2.4 Å from the guest) lies off the sites, 1.98 Å from an atom of C."}}, "hops": [{"from": "B", "to": "C", "in which": "an atom of W moves 1.53 Å", "top, eV": 2.58}, {"from": "C", "to": "B", "in which": "an atom of W moves 1.53 Å", "top, eV": 2.58}, {"from": "B", "to": "B", "in which": "an atom of W moves 2.78 Å", "top, eV": 3.31}, {"from": "B", "to": "B", "in which": "the guest moves 2.97 Å", "top, eV": 2.08}]}, "run_times": ["r²SCAN relaxation of the perfect supercell, in our DFT code (128 atoms): 47 s on 16 vCPUs (AMD EPYC).", "r²SCAN single points at the full cutoff, on the fine mesh with a search for lower electronic states, and on the coarse mesh, in our DFT code, 8 runs (127 to 128 atoms): 898 to 1,322 s each on 16 vCPUs (AMD EPYC, Intel Xeon).", "single points in PBEsol, RPBE, optB86b-vdW, in our DFT code, 4 runs (127 to 128 atoms): 99 to 2,311 s each on 8 vCPUs (AMD EPYC, Intel Xeon).", "relaxations of a reference crystal or molecule in each functional, in our DFT code, 8 runs (1 to 8 atoms): 5 to 21 s each on 8 vCPUs (AMD EPYC).", "a search for forms and paths with the learned potential PET-OMat-S 1.0, which only proposes structures (127 atoms): 1,819 s on 8 vCPUs (AMD EPYC).", "a stretch of the search for the lowest path, which is many r²SCAN relaxations and elastic bands, in our DFT code, 2 runs (127 atoms): 949 to 3,109 s each on 16 vCPUs (AMD EPYC, Intel Xeon).", "single points in HSE06, in our DFT code (127 atoms): 59 s on one H200.", "a search for single sites' forms with the learned potential PET-OMat-S 1.0, which only proposes structures, 2 runs (127 to 128 atoms): 86 to 351 s each on 4 vCPUs (AMD EPYC).", "r²SCAN relaxations of one site, in our DFT code, 2 runs (127 to 128 atoms): 47 to 202 s each on 8 vCPUs (AMD EPYC)."]}